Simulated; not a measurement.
{"property": "XPS core-level shifts at a defect", "host": "wurtzite AlN", "formula": "AlN", "space_group": "P6_3mc", "defect": "Y on a site of Al next to an interstitial H", "symbol": "Y_Al–H_i(+1)", "charge": 1, "series": ["Core-level shifts of Y in wurtzite AlN", "Core-level shifts of the host's atoms around a guest on a site of Al next to an interstitial H in wurtzite AlN"], "method": "Every value is calculated by DFT, and not measured, in the plane-wave PAW program VASP 6.6.1. The cell has 160 sites, on a lattice from r²SCAN in our DFT code, with one mean-value k-point, a cutoff of 410 eV and the PAW files Al_GW, H, N and Y_sv. The start is the lowest state of this charge in an earlier search of many sites, shapes and spins, in r²SCAN and HSE06. Its relaxation is in the meta-GGA r²SCAN, as a closed shell. That state's bonds, charges and core levels are used to choose at most three atoms, within 5.5 Å of the defect. On that structure, r²SCAN, the screened hybrid HSE06 and the GGA PBEsol give each one's binding energy as the difference of two total energies (ΔSCF), without and with a whole core hole. Its electron leaves the cell, the valence electrons relax, and the atoms and the other core electrons are held. The hole has no spin, and there is no spin–orbit coupling. Such an energy holds a constant of the PAW file, so only its shift is given, from a reference in the same supercell. Our own code aligns each cell with the perfect one by its far atoms' core levels, and takes out the potential of a charged defect's images, as Kumagai and Oba's point charges (Phys. Rev. B 89, 195205) in the crystal's calculated static permittivity. Bader charges are from critic2, with the smooth valence density summed in the whole density's basins, so they can differ from all-electron ones. The warm-ups start from neutral atoms' density, which in a charged cell draws a harmless warning from VASP's mixer (BRMIX).", "definitions": "A positive shift is to a higher binding energy. It's that between two peaks of one sample, with one Fermi level, in the limit of few defects. A defect that moves the Fermi level also moves all the peaks together, which isn't counted. A charged defect's own potential is counted, with no screening by free carriers or by a nearby defect of the other sign. The initial-state part is from the Kohn–Sham core level in the ground state, and the screening part is the rest, which is negative where the electrons screen the hole better than at the reference. The final state is the one that an SCF with a closed shell reached, and there are no satellites, widths or intensities. Few atoms lie beside a dilute defect, so a shift doesn't show that its peak could be seen. A small v is a vacancy.", "lab_check": "This method missed its lab check, whose mark was a mean miss of 25%. On 36 shifts of a host's atom with one or two known bonds changed, r²SCAN's mean miss was 0.63 eV, or 56% of the measured shifts' mean size (59% in HSE06 and 52% in PBEsol). Of the 34 that were measured at 0.3 eV or more, it gave 33 the right sign and 1 almost no shift, but it gave the smaller shift of Si–H in silicon the wrong sign. All are lines of O, C, Si, Ge or As, so no metal's line was checked, and none was measured at a lone defect in a bulk crystal. They are of the same bond at a surface, at an interface or in a film, where its strain, screening and charge differ. Our shift was too large in 13 of the 14 where our defect was charged (mostly O–H), and too small in 15 of the 22 where it was neutral. On 6 shifts between two forms of a guest, mostly in heavily doped or implanted samples, r²SCAN's mean miss was 2.55 eV (89%), with every sign right. Most of that miss is from two shifts in SiO₂ between forms of opposite charge, which it made about 2.5 times too large.", "known_error": "In our tests in r²SCAN, a cell about twice as large moved 35 shifts at 16 charged defects by a mean 0.02 eV (1.5% of their mean size) and at most 0.08, and 12 shifts at 6 neutral ones by a mean 0.04 eV (6%) and at most 0.15, at a deep defect in silicon. A cutoff of 600 eV with harder PAW files for the light elements moved 20 shifts by a mean 0.01 eV (0.7%). Like atoms' core levels in the perfect cells differ by up to 0.04 eV, and mostly by under 0.01, so a shift of under 0.1 eV means little. Searching 61 defects again, with three times the random moves, found a lower state at 7 of their 183 stable charges (4%).", "notes": ["H has no core level.", "In our tests on a few gas molecules, the frozen core of this PAW file for Al put two Al 2p shifts a mean 0.15 eV (12%) off all-electron ΔSCF's in PySCF."], "lines": [{"line": "Y 3d", "atom": "Y2", "which": "the defect's own Y", "neighbours_in_r²SCAN": "5 N at 2.15 to 2.88 Å", "Bader_charge_in_r²SCAN_e": 1.98, "against": "the line of Y_Al(0) in the same crystal", "shift_eV": {"r²SCAN": 1.1, "HSE06": 1.11, "PBEsol": 1.04}, "agreement_between_methods": "The three methods agree on the sign. They span 0.07 eV, or 6% of their mean size.", "parts_in_r²SCAN_eV": {"initial_state": 1.09, "screening": 0.01}, "alignment_and_images_included_in_r²SCAN_eV": 0.41, "reference_sites_in_r²SCAN": [{"neighbours": "5 N at 2.16 to 2.92 Å", "Bader_charge_e": 1.95}]}, {"line": "N 1s", "atom": "N3", "which": "an N that is bonded to H, and is on or near a site of its own, 1.0 Å from the nearest part of the defect", "neighbours_in_r²SCAN": "1 H at 1.02 Å, 3 Al at 1.95 to 1.98 Å and 1 Y at 2.21 Å", "Bader_charge_in_r²SCAN_e": -2.06, "against": "the line of N in the perfect crystal", "shift_eV": {"r²SCAN": 1.97, "HSE06": 1.97, "PBEsol": 1.83}, "agreement_between_methods": "The three methods agree on the sign. They span 0.14 eV, or 7% of their mean size.", "parts_in_r²SCAN_eV": {"initial_state": 1.8, "screening": 0.17}, "alignment_and_images_included_in_r²SCAN_eV": 0.46, "reference_sites_in_r²SCAN": [{"neighbours": "4 Al at 1.89 to 1.90 Å", "Bader_charge_e": -2.4}]}, {"line": "Al 2p", "atom": "Al8", "which": "of the Al at and around the defect, the one with the largest initial-state shift, which is on or near a site of its own, 2.1 Å from the nearest part of the defect", "neighbours_in_r²SCAN": "4 N at 1.85 to 1.98 Å", "Bader_charge_in_r²SCAN_e": 2.39, "against": "the line of Al in the perfect crystal", "shift_eV": {"r²SCAN": 0.86, "HSE06": 0.88, "PBEsol": 0.81}, "agreement_between_methods": "The three methods agree on the sign. They span 0.07 eV, or 8% of their mean size.", "parts_in_r²SCAN_eV": {"initial_state": 0.88, "screening": -0.02}, "alignment_and_images_included_in_r²SCAN_eV": 0.45, "reference_sites_in_r²SCAN": [{"neighbours": "4 N at 1.89 to 1.90 Å", "Bader_charge_e": 2.4}]}], "structure_in_r²SCAN": {"shape": "One H lies between the sites, with 1 N at 1.02 Å. One Y lies on a 4-fold site of Al, with 5 N at 2.15 to 2.88 Å. Those two atoms are 3.24 Å apart.", "largest_force_eV_per_Å": 0.01, "nearest_and_most_shifted_atoms": {"columns": "atom, x, y and z (Å from the defect's middle), Bader charge (e), and initial-state shift (eV; Al 2p, N 1s and Y 3d) from its own site in the perfect crystal, or for one of the defect's own atoms from its reference", "rows": ["H1 1.342 0.774 -0.470 +0.42 –", "Y2 -1.342 -0.774 0.470 +1.98 +1.09", "N3 0.491 0.291 -0.170 -2.06 +1.80", "Al4 1.822 -0.890 0.639 +2.39 +0.86", "Al5 0.141 2.035 0.638 +2.39 +0.86", "N6 3.267 0.083 -0.011 -2.39 +0.55", "N7 1.710 2.805 -0.006 -2.39 +0.56", "Al8 0.163 0.101 -2.112 +2.39 +0.88", "N9 -3.178 0.191 -0.077 -2.26 +0.08", "N10 -1.432 -2.850 -0.079 -2.26 +0.07", "N11 -1.426 -0.818 2.664 -2.28 +0.22", "Al12 3.262 1.888 0.600 +2.40 +0.49", "Al13 3.261 0.065 -1.927 +2.40 +0.47", "Al14 1.687 2.801 -1.922 +2.40 +0.47", "N15 1.707 -0.837 -2.530 -2.39 +0.49", "N16 0.127 1.909 -2.530 -2.39 +0.49", "N17 -1.438 -0.827 -2.406 -2.40 +1.04", "N18 1.668 -0.823 2.497 -2.40 +0.69", "N19 1.662 -2.627 -0.002 -2.40 +0.73", "N20 -1.445 2.757 -0.004 -2.40 +0.69"]}, "references": {"Y_Al(0)": "One Y lies on a 4-fold site of Al, with 5 N at 2.16 to 2.92 Å."}, "primitive_cell_Å": ["3.1071 0.0000 0.0000", "-1.5536 2.6908 0.0000", "0.0000 0.0000 4.9789"], "supercell_matrix": [[-4, 0, 0], [1, -2, 2], [2, 5, 0]], "nearest_image_Å": 12.4}, "run_times": ["r²SCAN relaxation in VASP, with core levels and a triplet's single point, 2 runs (160 to 161 atoms): 417 to 799 s each on 16 vCPUs (AMD EPYC).", "r²SCAN relaxation of the perfect cell in VASP, with core levels (160 atoms): 205 s on 16 vCPUs (AMD EPYC).", "r²SCAN single point in VASP, and its Bader charges in critic2, 3 runs (160 to 161 atoms): 176 to 245 s each on 16 vCPUs (AMD EPYC).", "r²SCAN single points without a core hole and with each, in VASP, from a semilocal warm-up, 4 runs (160 to 161 atoms): 252 to 734 s each on 16 vCPUs (AMD EPYC).", "HSE06 single point without a core hole, in VASP, from a semilocal warm-up, 3 runs (160 to 161 atoms): 391 to 627 s each on 16 vCPUs (AMD EPYC, Intel Xeon).", "HSE06 single point with a core hole, in VASP, from a semilocal warm-up, 6 runs (160 to 161 atoms): 383 to 634 s each on 16 vCPUs (AMD EPYC, Intel Xeon).", "PBEsol single points without a core hole and with each, in VASP, from a semilocal warm-up, 4 runs (160 to 161 atoms): 89 to 443 s each on 16 vCPUs (AMD EPYC, Intel Xeon).", "PBEsol single point without a core hole, in VASP, from a semilocal warm-up (160 atoms): 59 s on 16 vCPUs (Intel Xeon)."]}